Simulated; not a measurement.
{"formula": "CaCu3Mn2Ru2O12", "space_group": "C2/m", "property": "orbital make-up of the electronic states", "method": {"name": "r²SCAN+U (U = 3 eV on Cu and 1.7 eV on Mn), with Löwdin's projections of the states", "program": "our DFT code", "known_error": "In our tests on eleven compounds of Cr to Ni, VASP's U, which acts on other orbitals than our DFT code's, gave the d states 1 to 9 points more of the valence edge, in one made the lowest empty state another band's, and moved the d states' centre up by up to 0.4 eV and the anion's p down by up to 0.6 in the five where those were compared, while another choice of orbitals often changes a share by 10 to 60% of itself."}, "notes": ["Our DFT code projects the states on free atoms' orbitals, made orthogonal by Löwdin's method, and our own script averages over energy, so counts and shares are approximate.", "A shell's centre is the mean energy of the middle 80% of its filled states, over all its element's atoms, and its marks are the means around their 10% and 90% points. Its count includes its share of the bonds, so a formally empty shell has one too.", "What a shell has below the lowest energy that is counted, as in the 2s bands of N, O and F, is left out, so its count can be short.", "Energies are from the Fermi level, and states are counted down to −12 eV. A shell may have gaps between its marks, so its centre is a mean and needn't be a level. Weight in a distant band can pull a mark far out, and the centre too.", "The U lowers the filled states of the shell that it acts on and raises the empty ones, so these figures depend on its size.", "Densities of states are of both spins, and are converged to about 5%, except beside narrow peaks and in dips. Those at the Fermi level are averaged over about 0.1 eV, so beside a steep edge they take in its tail.", "The rest of the states lies in shells that aren't named, such as most elements' outer s, or in no orbital, as between the atoms. Most metals' empty p shells aren't projected on, so their neighbours' counts and shares take in part of that weight.", "The empty d shell of Ca is projected on for the shares, and not for the counts.", "The d shell of Ca is wide enough to take in part of the neighbours' states, so its weight at the Fermi level can be too high.", "The remaining notes are on the crystal's structure and ground state.", "r²SCAN+U can choose the wrong magnetic order, or give one to a crystal that really has none."], "caution": "The crystal's structure or ground state is in some doubt; see the notes after the results.", "values": {"filled_shells": {"Cu 3d": {"electrons_per_atom": 9.2, "centre_eV": -4.35, "lower_mark_eV": -6.6, "upper_mark_eV": -2.6}, "Mn 3d": {"electrons_per_atom": 4.9, "centre_eV": -4.49, "lower_mark_eV": -6.8, "upper_mark_eV": -1.5}, "Ru 4d": {"electrons_per_atom": 5.7, "centre_eV": -4.54, "lower_mark_eV": -7.5, "upper_mark_eV": -1.0}, "O 2p": {"electrons_per_atom": 5.0, "centre_eV": -4.32, "lower_mark_eV": -7.1, "upper_mark_eV": -1.6}}, "states_at_the_fermi_level_per_eV_per_atom": 0.14, "mean_states_per_eV_per_atom_in_ranges_from_the_fermi_level": {"−1.5 to 0 eV": 0.32, "−0.3 to 0 eV": 0.15, "0 to 0.3 eV": 0.17, "0 to 1.5 eV": 0.34}, "shares_at_the_fermi_level_percent": {"O 2p": 36, "Mn 3d": 29, "Ru 4d": 27, "Cu 3d": 2, "the rest": 6}, "states_at_the_fermi_level_per_eV_per_atom_of_its_element": {"Ca 3d": 0.008, "Cu 3d": 0.018, "Mn 3d": 0.42, "Ru 4d": 0.38, "O 2p": 0.087}}, "structure": {"cell": {"a": 10.422, "b": 7.352, "c": 7.341, "beta": 134.32}, "sites": [["Ca", "2a", 0, 0, 0], ["Cu", "2b", 0, 0.5, 0], ["Cu", "2c", 0, 0, 0.5], ["Cu", "2d", 0, 0.5, 0.5], ["Mn", "4f", 0.25, 0.25, 0.5], ["Ru", "4e", 0.25, 0.25, 0], ["O", "4i", 0.1789, 0, 0.4844], ["O", "4i", 0.1714, 0, 0.8697], ["O", "8j", 0.0059, 0.3066, 0.829], ["O", "8j", 0.1958, 0.3236, 0.6966]], "relaxed_in": "r²SCAN+U (U = 3 eV on Cu and 1.7 eV on Mn)", "starting_structure": "a calculated one from the Materials Project"}, "ground_state": {"method": "r²SCAN+U", "program": "our DFT code", "energy_above_hull_meV_per_atom": 16, "magnetic_order": "ferrimagnetic"}, "notes_on_the_results": {"notes": ["Within 1.5 eV of the Fermi level the density of states, per eV and atom and averaged over about 0.1 eV, is highest (0.59) at +1.20 eV. It stays above half of that from +0.58 to +1.38 eV. Within 1.5 eV of the Fermi level it is lowest (0.11) at the upper end of that range.", "The remaining notes are on the crystal's structure and ground state.", "The electrons with a U may settle in several states, and this is the lowest that a search found in this cell.", "The crystal comes out as a metal with its U, which suits insulators: a U favours moments, and an order of charges or orbitals that would open a gap can be missed.", "The ground state leaves out spin–orbit coupling, which is strong on Ru, and can change or remove the moments, and with them the order and any gap."]}, "run_times": {"this_property": ["Our DFT code, r²SCAN+U single point with density of states, 2 runs (20 atoms, 7×7×7 k-mesh, 13×13×13 k-mesh for the density of states, spin-polarised): 3.1 to 3.5 min each on 16 vCPUs (AMD EPYC).", "Of these, the runs added for the analysis of the shells (methods run: r²SCAN+U) used 50 vCPU-minutes.", "Of these, the runs added for the analysis of the Fermi level (methods run: r²SCAN+U) used 56 vCPU-minutes.", "A calculation may also rest on runs that weren't added for it."]}}